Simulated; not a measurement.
{"material": "A free film of tetragonal (P4₂/nmc) Hf0.5Zr0.5O2 with (100) faces, 7 layers of cations thick, at its crystal's own lattice, bare", "series": ["A free film of tetragonal (P4₂/nmc) Hf0.5Zr0.5O2 with (100) faces, at its crystal's own lattice, bare. What changes is the thickness.", "A free film of Hf0.5Zr0.5O2 with faces that come from the fluorite cube's {110}, 7 layers of cations thick, at its crystal's own lattice, bare. What changes is the phase and its face."], "method": "Plane-wave PAW DFT in VASP 6.6.1, with static nuclei and a 600 eV cutoff, on a neutral periodic film of Hf7Zr7O28 with 14 Å of vacuum and a dipole correction. It was cut from the crystal's r²SCAN+rVV10 structure (indexed on a cell of 3.580, 3.580 and 5.181 Å at 90.0°, 90.0° and 90.0°), with a face of 5.181 × 7.160 Å at 90.0°. Hf and Zr fill alternate planes, which cross the film. Energies are on a 2×1 k-mesh that is shifted off Γ. Levels are on a 2×2 one with Γ, which can miss a band's edge, and so are HSE06's energies, as differences from r²SCAN+rVV10's. One-shot HSE06 is HSE06's energy and levels on r²SCAN+rVV10's orbitals, without self-consistency. There is no vibrational energy, substrate or electrode. The learned potential PET-MAD, with an electrostatic term of ours, relaxed 237 arrangements of a face on 1 cut between the layers of cations, with the inside held, and then 28 whole films. It also relaxed 13 starts made from the forms that like films take at another thickness or strain, in a smaller cell or in a like compound, or from its own with Hf and Zr exchanged. This film comes from such a start. With steps from PET-MAD, r²SCAN+rVV10 relaxed 8 structures, and this is the lowest that keeps the phase. The others ended -0.30, -0.43, -0.51, -0.51, -0.59, -0.63 and -0.63 eV from it. One that only DFT keeps may have little or no barrier against leaving its phase. No larger cell was searched, and no other phase unless this film or a like one fell into it. Every atom was free, with no symmetry. The other functionals' values are single points on that structure and on its crystal's. By our own marks, a film keeps its phase if at most a twentieth of its middle layers' bonds break, as few are new, and as vectors they lie within 0.3 Å of the crystal's on average, and keep 40% of the differences between their lengths. A bond that moves by over 1.2 Å counts as broken.", "known_errors": ["r²SCAN+rVV10's bare surface energies, as means over Wulff shapes, against 17 measured on oxides, nearly all by calorimetry on powders: 28% off on average (our mark is 25%), and 7 are too large in size; the changes between them are 79% off (mark 50%), and 37 of 49 go the right way. This missed our marks. The measurements disagree too: monoclinic ZrO2 has 3.45 J/m² by its heat of solution (Radha et al., 2009), and 1.93 by that of adsorbing water (Drazin and Castro, 2015).", "r²SCAN+rVV10's shifts of the outer atoms, against 18 from diffraction on TiO2, Al2O3, MgO and ZnO: 64% off on average (our mark is 40%), and 12 are too large in size; 16 of 18 have the right sign. This missed our marks.", "The crystals' ionisation energies in HSE06, one-shot or self-consistent, against 9 from photoemission on oxides and GaN: 7% off on average (our mark is 10%), and 3 are too large in size; the changes between them are 71% off (mark 50%), and 24 of 27 go the right way. This missed our marks.", "A search with twice the effort, from another seed, found a lower form, by over 0.02 J/m², in 0 of 40 bare films that keep their phase. The largest gain was 0.00 J/m², or 0% of their mean surface energy.", "The records give the forms so found, but a film with no such start may have missed as much.", "In PBEsol, Quantum ESPRESSO's energies for each area differ from VASP's by 1.1% on average, in 82 of our bare films.", "On average over the 306 of our bare Hf0.5Zr0.5O2 films that had both, one-shot HSE06 differs from self-consistent HSE06 by 0.2% in the energy for each area, +0.05 eV (+0.6%) in the ionisation energy and +0.13 eV (+2.4%) in the gap."], "doubts": ["Some of these results are doubtful; see the notes after them."], "thickness_at_the_crystal's_density_nm": 1.25, "r²SCAN+rVV10_phase": "Of the 80 bonds that its middle has as cut, it has broken 2, and it has made 0 new. As vectors they lie 0.27 Å from the crystal's, and have 83% of the differences between their lengths. The coordination there is 6.7. So it keeps its phase. It is only metastable, as another film that was found lies 0.63 eV a cell (45 meV per cation) lower in r²SCAN+rVV10, at the same lattice. Of the 80 bonds that that one's middle has as cut, it has broken 6, and it has made 0 new. As vectors they lie 0.24 Å from the crystal's, and have 103% of the differences between their lengths. The coordination there is 6.4. So it narrowly fails our marks, and is counted as having left its phase, though it may only be a distorted form of that. Of the compound's crystals that we calculated, each turned and strained to fit, the nearest to its middle is tetragonal (P4₂/nmc), with the atoms a root-mean-square 0.26 Å off, and the next is polar orthorhombic (Pca2₁), at 0.48 Å. That is no close fit.", "energies": {"about": "The film's energy over that of its crystal, for the area of its two faces, so it's their mean.", "surface_energy_J_per_m2": {"r²SCAN+rVV10": 1.924, "r²SCAN": 1.667, "PBEsol": 1.573, "LDA": 1.852, "one-shot HSE06": 1.558, "HSE06": 1.556, "spread_as_percent_of_the_main_value": 19}, "the_compound's_usual_phase": "monoclinic (P2₁/c)", "the_film's_energy_over_that_phase's_crystal_meV_per_cation": {"r²SCAN+rVV10": 730.7, "r²SCAN": 664.9, "PBEsol": 626.9, "LDA": 697.0, "one-shot HSE06": 640.9, "HSE06": 639.0}, "its_own_crystal's_part_of_that_meV_per_cation": {"r²SCAN+rVV10": 94.5, "r²SCAN": 113.7, "PBEsol": 106.7, "LDA": 84.5, "one-shot HSE06": 125.5, "HSE06": 124.3}}, "r²SCAN+rVV10_stress": {"about": "The film's stress beyond its crystal's, as the mean of its two faces. It's positive where a face would shrink, and x is along the cell's first axis.", "surface_stress_N_per_m": {"xx": 0.22, "yy": 8.67, "xy": -0.26}}, "levels_eV": {"the_top's_vacuum_over_the_bottom's": {"r²SCAN+rVV10": 0.0, "r²SCAN": 0.0, "PBEsol": 0.0, "LDA": 0.0, "HSE06": 0.0}, "about_the_edges": "Against the vacuum beside each face. The film's own edges are its last filled and first empty levels, wherever in the film they lie. The crystal's edges are those of the bulk, placed by the mean potential at the middle layers' cations, so they leave out surface states and confinement.", "the_film's_own_edges": {"r²SCAN+rVV10": {"top": {"ionisation_energy": 6.13, "electron_affinity": 2.59}, "bottom": {"ionisation_energy": 6.13, "electron_affinity": 2.59}, "gap": 3.54}, "one-shot HSE06": {"top": {"ionisation_energy": 6.88, "electron_affinity": 2.13}, "bottom": {"ionisation_energy": 6.88, "electron_affinity": 2.13}, "gap": 4.75}, "HSE06": {"top": {"ionisation_energy": 6.83, "electron_affinity": 2.2}, "bottom": {"ionisation_energy": 6.83, "electron_affinity": 2.2}, "gap": 4.63}}, "the_crystal's_edges": {"r²SCAN+rVV10": {"top": {"ionisation_energy": 7.12, "electron_affinity": 2.31}, "bottom": {"ionisation_energy": 7.12, "electron_affinity": 2.31}, "gap": 4.81}, "one-shot HSE06": {"top": {"ionisation_energy": 7.83, "electron_affinity": 1.81}, "bottom": {"ionisation_energy": 7.83, "electron_affinity": 1.81}, "gap": 6.01}, "HSE06": {"top": {"ionisation_energy": 7.8, "electron_affinity": 1.88}, "bottom": {"ionisation_energy": 7.8, "electron_affinity": 1.88}, "gap": 5.92}}}, "r²SCAN+rVV10_structure": {"about": "Coordinations are Hoppe's effective ones, with their weighted bond lengths. An anion's charge is Bader's, with its hydrogens'. A face's anions are those down to 1.2 Å under its outer layer of cations.", "space_group_within_0.05_A": "P1", "its_cut_leaves_two_like_faces": true, "the_crystal": {"coordination": 6.7, "bond_A": 2.15, "bader_charge_e": 2.68, "anions": ["8 O on 4 cations at 2.22 Å, -1.34 e"]}, "layers_of_cations_from_the_top": {"coordination": [5.4, 6.3, 6.8, 6.6, 6.7, 6.4, 5.5], "bond_A": [2.113, 2.13, 2.165, 2.145, 2.158, 2.134, 2.117], "bader_charge_e": [2.6, 2.65, 2.68, 2.68, 2.68, 2.66, 2.61]}, "spacings_between_them_A": [1.519, 1.942, 1.761, 1.795, 1.947, 1.505], "their_changes_from_the_crystal's_percent": [-15.1, 8.5, -1.6, 0.2, 8.8, -15.9], "each_face's_anions_and_any_foreign_ones_inside": {"top": ["1 O on 2 cations at 2.04 Å, -1.25 e", "3 O on 3 cations at 2.17 Å, -1.31 e"], "bottom": ["1 O on 2 cations at 2.06 Å, -1.25 e", "3 O on 3 cations at 2.16 Å, -1.31 e"]}, "cell_A": [[5.181, 0.0, 0.0], [0.0, 7.16, 0.0], [0.0, 0.0, 25.9]], "fractional_positions": {"O": "0.6263 0.2499 0.7301; 0.2047 0.7220 0.7156; 0.6737 0.7575 0.7057; 0.1864 0.2590 0.7003; 0.7190 0.4705 0.6424; 0.7158 0.0388 0.6406; 0.2148 0.9817 0.6371; 0.2194 0.5181 0.6325; 0.8182 0.7522 0.5751; 0.3054 0.2450 0.5716; 0.8033 0.2579 0.5628; 0.3384 0.7560 0.5591; 0.7238 0.0007 0.5004; 0.2176 0.5036 0.5003; 0.7227 0.5096 0.4981; 0.2186 0.9968 0.4960; 0.3559 0.2553 0.4407; 0.8145 0.7578 0.4344; 0.3193 0.7453 0.4234; 0.8332 0.2526 0.4229; 0.2290 0.0241 0.3649; 0.2248 0.4759 0.3604; 0.7265 0.5301 0.3573; 0.7286 0.9778 0.3555; 0.1982 0.7604 0.2969; 0.6864 0.2570 0.2912; 0.2145 0.2248 0.2821; 0.6413 0.7481 0.2699", "Zr": "0.4631 0.0226 0.7021; 0.9650 0.7481 0.6544; 0.5158 0.5019 0.5668; 0.0222 0.2501 0.4928; 0.5239 0.0000 0.4306; 0.0243 0.7501 0.3660; 0.4735 0.5178 0.2956", "Hf": "0.4459 0.4912 0.6998; 0.0166 0.2509 0.6302; 0.5212 0.0011 0.5679; 0.0125 0.7508 0.5060; 0.5295 0.5020 0.4295; 0.9733 0.2478 0.3438; 0.4560 0.9949 0.2979"}}, "notes_on_the_results": {"doubts": ["Any faces with which it leaves its phase are passed over, so its faces needn't be those that it has at other thicknesses.", "The lowest form with which it passes our marks differs from those of the like films of HfO2 and ZrO2.", "No barrier towards the lower film was calculated, so this one may only rest on a shoulder on the way there."]}, "run_times": ["a crystal's r²SCAN+rVV10 relaxation in VASP, with steps from PET-MAD, 6 runs (12 to 24 atoms): 246 to 776 s each on 16 vCPUs (AMD EPYC, Intel Xeon).", "a search of the faces with the learned potential PET-MAD, 2 runs (42 atoms): 224 to 293 s each on 16 vCPUs (AMD EPYC).", "a film's r²SCAN+rVV10 relaxation in VASP, with steps from PET-MAD, 9 runs (42 atoms): 355 to 2,134 s each on 16 vCPUs (AMD EPYC, Intel Xeon).", "relaxations with the learned potential PET-MAD, 3 runs (42 atoms): 61 to 93 s each on 8 vCPUs (AMD EPYC, Intel Xeon).", "a film's single points in VASP, in r²SCAN+rVV10, r²SCAN, PBEsol and the LDA, with Bader's charges by critic2 (42 atoms): 479 s on 16 vCPUs (Intel Xeon).", "a film's one-shot HSE06 single point in VASP, after one in r²SCAN+rVV10 (42 atoms): 494 s on 16 vCPUs (Intel Xeon).", "a film's HSE06 single point in VASP, after one in r²SCAN+rVV10 (42 atoms): 2,207 s on 32 vCPUs (Intel Xeon).", "a crystal's single points in VASP, in r²SCAN+rVV10, r²SCAN, PBEsol and the LDA, with Bader's charges by critic2 (12 atoms): 167 s on 8 vCPUs (AMD EPYC).", "a crystal's one-shot HSE06 single point in VASP, after one in r²SCAN+rVV10, 3 runs (12 atoms): 121 to 210 s each on 8 vCPUs (AMD EPYC, Intel Xeon).", "a crystal's HSE06 single point in VASP, after one in r²SCAN+rVV10, 3 runs (12 atoms): 929 to 1,375 s each on 32 vCPUs (AMD EPYC).", "a crystal's single points in VASP, in r²SCAN+rVV10, r²SCAN, PBEsol and the LDA, with Bader's charges by critic2, 2 runs (12 atoms): 173 to 322 s each on 16 vCPUs (AMD EPYC)."]}